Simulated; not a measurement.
{"formula": "PbHgTc2O8", "space_group": "R-3m", "property": "relaxed structure and formation energy", "method": {"name": "r²SCAN", "program": "dft", "known_error": "On oxides and halides in our tests, it missed measured formation enthalpies by 0.07 eV per atom and volumes by 1% on average. Its competing phases and elements may have used any of our builds. Put on one zero, their energies agreed within 0.13 meV per atom in nine of ten, but about one magnetic run in fifty ended in another state."}, "notes": ["DFT took every step of the relaxation. No distortion of lower symmetry was looked for, except any that an order of spins or orbitals brings, so the crystal may be unstable against one.", "The values with spin–orbit coupling rest on a further run, with no atom moved. All the others leave it out. In our tests on four compounds of Pb, formation energies lay 0.12 eV per atom below measured enthalpies on average without the coupling, and 0.03 below with it.", "The hull is built from a list of measured and predicted phases of these elements, in the same method. Most of those were relaxed by a learned potential and then loosely by DFT, which in a few left the potential's cell as it was.", "In our tests the cohesive energies of 22 transition metals missed by 0.4 eV per atom on average, and a compound carries its elements' errors in proportion.", "Without spin–orbit coupling, which lowers free atoms of Tl, Pb, Bi and Po, the cohesive energy is too high.", "The density takes Tc's mass number as 98.", "A label such as O1 counts that element's sites, in the structure's order.", "Our list of phases has no other structure of this formula, so none was compared.", "Technetium has no stable isotope, so this crystal is radioactive.", "With spin–orbit coupling a gap in r²SCAN is usually too narrow, so it needn't be nearer the real one than the gap without."], "caution": "Some of these results are doubtful; see the notes after them.", "structure": {"cell": {"a": 6.134, "c": 21.549}, "sites": [["Pb", "3a", 0, 0, 0], ["Hg", "3b", 0, 0, 0.5], ["Tc", "6c", 0, 0, 0.2781], ["O", "6c", 0, 0, 0.357], ["O", "18h", 0.1549, 0.8451, 0.7458]], "relaxed_in": "r²SCAN", "before_relaxation": {"source": "a calculated one from the Alexandria database", "space_group": "C2/m", "cell": {"a": 11.325, "b": 6.506, "c": 7.969, "beta": 108.39}, "sites": [["Pb", "2a", 0, 0, 0], ["Hg", "2d", 0, 0.5, 0.5], ["Tc", "4i", 0.3017, 0, 0.8734], ["O", "4i", 0.1383, 0, 0.7982], ["O", "4i", 0.3476, 0, 0.1006], ["O", "8j", 0.1369, 0.2784, 0.1939]]}}, "values": {"formation_energy_eV_per_atom": -1.318, "energy_above_hull_meV_per_atom": 83, "cohesive_energy_eV_per_atom": 4.53, "band_gap_eV": 0.99, "gap_is_direct": true, "least_direct_gap_eV": 0.99, "density_g_per_cm3": 5.19, "volume_Å3_per_atom": 19.5, "magnetic_order": "none", "formation_energy_with_spin_orbit_eV_per_atom": -1.28, "band_gap_with_spin_orbit_eV": 0.79, "least_direct_gap_with_spin_orbit_eV": 0.79, "dimensions_of_bonding": 3, "is_polar": false, "nearest_neighbours_Å": {"Tc–O": 1.7, "Pb–O": 2.55, "Hg–O": 3.08}, "neighbours": {"Pb": "6 O at 2.55 Å [PbO₆ octahedron, angles 80 to 100°]", "Hg": "14 O (2 at 3.08 and 12 at 3.60 Å, the nearest two 180° apart)", "Tc": "4 O (1 at 1.70 and 3 at 1.72 Å) [TcO₄ tetrahedron]", "O1": "1 Tc at 1.70 Å and 1 Hg at 3.08 Å (Tc–O–Hg 180°)", "O2": "1 Tc at 1.72 Å, 1 Pb at 2.55 Å (Tc–O–Pb 121°) and 2 Hg at 3.60 Å"}, "shortest_distances_of_other_pairs_Å": {"Pb–Tc": 3.74}, "lowest_mixture_of_other_formulas": [{"formula": "PbTc2O8", "space_group": "P31m", "share_of_atoms": 0.917, "formation_energy_eV_per_atom": -1.528, "structure_is_by_analogy": true}, {"formula": "Hg", "share_of_atoms": 0.083}], "energy_above_that_mixture_meV_per_atom": 83, "lower_form_from_a_second_start": {"space_group": "C2/m", "cell": {"a": 11.36, "b": 6.605, "c": 7.194, "beta": 92.53}, "sites": [["Pb", "2a", 0, 0, 0], ["Hg", "2c", 0, 0, 0.5], ["Tc", "4i", 0.3294, 0, 0.7466], ["O", "4i", 0.1918, 0, 0.8384], ["O", "4i", 0.3141, 0, 0.512], ["O", "8j", 0.0939, 0.287, 0.1813]]}}, "notes_on_the_results": {"notes": ["The crystal's relaxation began in space group C2/m with 12 atoms in the primitive cell, and ended within 0.03 Å of the higher symmetry of space group R-3m.", "Through its 6 O, Pb shares edges with 6 Hg, and corners with 6 Tc. Through its 14 O, Hg shares edges with 6 Pb, 6 Hg and 6 Tc, and corners with 2 Tc. Through its 4 O, Tc shares edges with 3 Hg, and corners with 3 Pb and 1 Hg.", "Started from a learned potential's guess instead, DFT relaxes the crystal into another form, with space group C2/m and 22.47 Å³ per atom, which is 28 meV per atom lower, and which the energy above the hull doesn't count.", "Neighbours in that form: Pb has 6 O at 2.51 Å [PbO₆ octahedron, angles 82 to 98°]. Hg has 8 O (4 at 3.19, 2 at 3.20 and 2 at 3.57 Å) [4 more O at 3.92 Å]. Tc has 4 O (1 at 1.69 and 3 at 1.72 Å) [TcO₄ tetrahedron]. O1 has 1 Tc at 1.72 Å, 1 Pb at 2.51 Å (Tc–O–Pb 175°) and 1 Hg at 3.20 Å. O2 has 1 Tc at 1.69 Å and 1 Hg at 3.57 Å (Tc–O–Hg 95°). O3 has 1 Tc at 1.72 Å, 1 Pb at 2.51 Å (Tc–O–Pb 166°) and 1 Hg at 3.19 Å. The shortest Pb–Hg distance is 3.60 Å.", "The other values and the later notes are of the crystal, and not of that form.", "The formation energy is relative to fcc Pb, solid Hg, hcp Tc and O₂ molecules.", "No moments survive from a start with parallel spins.", "The band gap is direct, at Γ.", "Spin–orbit coupling changes the gap by at most a third, and on average narrows the direct gaps by under a third of the least one, so the bands are taken not to be inverted by it.", "At its size, the gap in r²SCAN is typically 20 to 40% too narrow, by our tests, and can be under half the real one."]}, "run_times": {"relaxation_and_ground_state": ["The learned potential PET-MAD, first guess at the structure, which DFT may not use (12 atoms): 19 s on 4 vCPUs (AMD EPYC).", "r²SCAN single point, 5 runs (12 atoms): from 8 s (48 k-points) to 23 s (30 k-points, spin-polarised) on 4 vCPUs (Intel Xeon), summing to 94 s.", "r²SCAN relaxation, 5 runs (12 atoms): from 11 s (45 k-points, 2 steps) to 2.2 min (45 k-points, 22 steps) on 4 vCPUs (Intel Xeon), summing to 3.6 min.", "r²SCAN relaxation, 3 runs (12 atoms): from 6 s (144 k-points, 2 steps) to 22 s (72 k-points, 8 steps) on 16 vCPUs, summing to 37 s.", "r²SCAN single point with band energies (12 atoms, 96 k-points, bands at 180 k-points): 13 s on 16 vCPUs (Intel Xeon).", "r²SCAN single point with band energies (12 atoms, 96 k-points, bands at 5 k-points): 18 s on 4 vCPUs (Intel Xeon).", "r²SCAN+SOC single point with band energies, 2 runs (12 atoms, 48 k-points): 10 s (with a search for the band edges over many further k-points) and 15 s (bands at 12 k-points) on 16 vCPUs (Intel Xeon).", "Together these used 43 vCPU-minutes."]}}